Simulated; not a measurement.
{"formula": "K2Hg3Sn2S8", "space_group": "Aea2", "property": "relaxed structure and ground state", "method": {"name": "vdW-DF-cx", "program": "VASP 6.6.1", "in_general": "The crystal is relaxed with density functional theory in VASP, a plane-wave PAW code, using vdW-DF-cx, a nonlocal van der Waals functional, with spin. DFT starts from a learned potential's guess (PET-MAD or PET-OMat) where that lies near the starting structure, and from the starting structure too where the guess goes far. A few collinear magnetic orders are tried wherever a moment survives, and the relaxation keeps the starting symmetry unless such an order lowers it. All this is at 0 K, for perfectly ordered crystals, without zero-point energy, spin–orbit coupling or a Hubbard U. VASP gives the energies, forces and stresses, and our own optimiser moves the atoms and the cell, with the stress corrected for the finite cutoff."}, "values": {"volume_Å3_per_atom": 27.11, "density_g_per_cm3": 4.79, "formation_energy_eV_per_atom": -0.553, "band_gap_eV": 1.2, "least_direct_gap_eV": 1.84, "magnetic_order": "none"}, "structure": {"cell": {"a": 19.601, "b": 9.957, "c": 8.334}, "sites": [["K", "8b", 0.1204, 0.2107, 0], ["Hg", "4a", 0, 0, 0.3489], ["Hg", "8b", 0.2439, 0.462, 0.1856], ["Sn", "8b", 0.1319, 0.217, 0.5021], ["S", "8b", 0.0276, 0.2314, 0.3421], ["S", "8b", 0.1228, 0.0137, 0.6616], ["S", "8b", 0.1334, 0.42, 0.6631], ["S", "8b", 0.2316, 0.2132, 0.3424]], "relaxed_in": "vdW-DF-cx", "starting_structure": "a measured one from the Crystallography Open Database", "before_relaxation": {"space_group": "Aea2", "cell": {"a": 19.563, "b": 9.853, "c": 8.467}, "sites": [["K", "8b", 0.1163, 0.2066, 0], ["Hg", "4a", 0, 0, 0.3543], ["Hg", "8b", 0.2452, 0.4607, 0.1953], ["Sn", "8b", 0.1332, 0.215, 0.5071], ["S", "8b", 0.0308, 0.2302, 0.3483], ["S", "8b", 0.125, 0.0108, 0.6609], ["S", "8b", 0.1328, 0.4167, 0.665], ["S", "8b", 0.233, 0.2126, 0.3537]]}}, "measured": ["Measured at an unlisted temperature: a = 19.563 Å, b = 9.853 Å and c = 8.467 Å (Liao et al., Journal of the American Chemical Society, 2003; COD 4114010). The relaxed volume is 0.3% smaller. In the measured cell, the relaxed fractional coordinates put every atom within 0.10 Å of its measured place."], "notes_on_the_results": {"notes": ["Relaxed K₂Hg₃Sn₂S₈: space group Aea2, 30 atoms in the primitive cell, 27.11 Å³ per atom, 4.79 g/cm³", "Neighbours: K has 8 S at 3.18 to 3.59 Å [KS₈ triangular dodecahedron]. Hg1 has 4 S (2 at 2.37 and 2 at 3.14 Å, the nearest two 177° apart) [HgS₄, with angles of 86, 93, 121 and 177°; 2 more S at 3.55 Å]. Hg2 has 4 S (2 at 2.44 to 2.45 and 2 at 2.81 to 2.86 Å, the nearest two 171° apart) [HgS₄, with angles of 88 to 171°]. Sn has 4 S (1 at 2.37, 2 at 2.43 and 1 at 2.44 Å) [SnS₄ tetrahedron, angles 105 to 113°]. S1 and S2 have 1 Hg at 2.37 to 2.44 Å, 1 Sn at 2.43 to 2.44 Å (Hg–S–Sn 97 to 99°) and 2 K at 3.24 to 3.44 Å. S3 has 1 Sn at 2.43 Å, 2 Hg at 2.45 and 3.14 Å and 2 K at 3.21 and 3.51 Å. S4 has 1 Sn at 2.37 Å, 2 Hg at 2.81 and 2.86 Å and 2 K at 3.18 and 3.59 Å. The shortest Hg–Sn distance is 3.60 Å and K–Hg 3.81 Å.", "Formation energy: −0.553 eV per atom, from bcc K (space group Im-3m), β-Hg (space group I4/mmm; vdW-DF-cx puts this form 13 meV per atom lower than α-Hg), white Sn (space group I4_1/amd; vdW-DF-cx puts this form 56 meV per atom lower than grey Sn) and orthorhombic S₈ (space group Fddd).", "Magnetism: no moments survive from a start with parallel spins.", "Band gap (vdW-DF-cx): 1.20 eV, indirect, from the zone-boundary point k = (0, 1, 0) to Γ. The least direct gap is 1.84 eV, at Γ. Here k is in the reciprocal axes of the conventional cell."]}, "run_times": {"this_calculation": ["VASP, vdW-DF-cx single point, 2 runs (30 atoms): 4.4 min (9 k-points, spin-polarised, light settings) and 8.5 min (30 k-points) on 32 vCPUs (AMD EPYC).", "The learned potential PET-OMat, finite-difference Hessian to precondition DFT's relaxation (30 atoms): 13 s on 4 vCPUs (AMD EPYC).", "VASP, vdW-DF-cx relaxation (30 atoms, 9 k-points, 4 steps): 12 min on 32 vCPUs (AMD EPYC).", "VASP, vdW-DF-cx single point with band energies (30 atoms, 16 k-points, bands at 43 k-points): 19 min on 32 vCPUs (AMD EPYC).", "Together these used 23 vCPU-hours."]}}